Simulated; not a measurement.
{"formula": "TlInNpBr6", "space_group": "P4_2nm", "property": "electric field gradients and quadrupole couplings", "method": {"name": "r²SCAN+U (U = 1 eV on Np)", "program": "dft", "known_error": "In our tests on 74 crystals, none a known magnet or with a U, 83 quadrupole couplings lay typically 10% from the measured ones, but small ones can be far off, and in four salts with nearly degenerate d orbitals Fe's Mössbauer splittings were mostly 1.6 to 3 times too large."}, "notes": ["The gradients are for atoms at rest. Vzz is the tensor's principal value of largest size. A coupling is the size of eQVzz/h, for the isotope's tabulated quadrupole moment Q (Stone, IAEA, INDC(NDS)-0833, 2021). A site's number counts its element's sites in the structure's order.", "Spin–orbit coupling is left out, which can move the gradients at and beside Tl, In and Np. In our tests it moved some heavy elements' by next to nothing, and Bi's in Bi₂Se₃ by over half.", "We haven't compared a gradient at Tl with measurement, so the known error doesn't cover it.", "The gradients are those of the magnetic state, whose order, uneven filling of the orbitals or slight distortion can give a site a gradient or an asymmetry that the structure's symmetry forbids. Where it makes a site's atoms differ, the largest is given. An NQR line leaves out the hyperfine field of that order, which would split it.", "The remaining notes are on the crystal's structure and ground state.", "The ground state's moments on neptunium are the spins alone, without the orbital moments that spin–orbit coupling brings. The real moments on neptunium, and their order, may be quite different, or they may vanish.", "r²SCAN+U can choose the wrong magnetic order, or give one to a crystal that really has none."], "caution": "Some of these results are doubtful; see the notes after them.", "structure": {"cell": {"a": 7.359, "c": 13.778}, "sites": [["Tl", "2a", 0, 0, 0], ["In", "2a", 0, 0, 0.3305], ["Np", "2a", 0, 0, 0.6642], ["Br", "4c", 0.182, 0.182, 0.5154], ["Br", "4c", 0.1867, 0.1867, 0.8089], ["Br", "4c", 0.2342, 0.2342, 0.1659]], "relaxed_in": "r²SCAN+U (U = 1 eV on Np)", "starting_structure": "a calculated one from the Alexandria database"}, "values": {"sites": {"Tl": {"Vzz_1e21_V_per_m2": -2.37, "asymmetry": 0.71}, "In": {"Vzz_1e21_V_per_m2": -1.48, "asymmetry": 0.85, "isotope": "115In", "quadrupole_coupling_size_MHz": 27.6, "highest_NQR_line_MHz": 4.31}, "Np": {"Vzz_1e21_V_per_m2": null}, "Br1": {"Vzz_1e21_V_per_m2": -12.2, "asymmetry": 0.68, "Vzz_axis": "at right angles to c", "isotope": "79Br", "quadrupole_coupling_size_MHz": 91.2, "highest_NQR_line_MHz": 49.0}, "Br2": {"Vzz_1e21_V_per_m2": -12.3, "asymmetry": 0.96, "Vzz_axis": "at right angles to c", "isotope": "79Br", "quadrupole_coupling_size_MHz": 91.6, "highest_NQR_line_MHz": 52.4}, "Br3": {"Vzz_1e21_V_per_m2": 14.8, "asymmetry": 0.5, "Vzz_axis": "at right angles to c (towards a neighbouring Np)", "isotope": "79Br", "quadrupole_coupling_size_MHz": 111, "highest_NQR_line_MHz": 57.5}}}, "ground_state": {"method": "r²SCAN+U", "program": "dft", "energy_above_hull_meV_per_atom": 134, "magnetic_order": "antiferromagnetic"}, "notes_on_the_results": {"notes": ["In 10²¹ V/m², Vzz comes out as +6.06 (asymmetry 0.29) at Np. That isn't given as a value, since the f shell may be partly filled, and this calculation can't be relied on for which of its orbitals are filled.", "By Löwdin's projections, Br1's p orbital along the axis of Vzz holds 1.87 electrons, and the two across it 1.72 each on average; Br2's p orbital along the axis of Vzz holds 1.87 electrons, and the two across it 1.72 each on average; Br3's p orbital along the axis of Vzz holds 1.65 electrons, and the two across it 1.83 each on average. These counts move charge from anions to cations, so they compare only between sites with like neighbours, and to about 0.03 electron. In our tests an imbalance of under 0.2 electron followed the gradient poorly.", "Where the asymmetry is near 1, Vzz's sign and axis say little.", "The remaining notes are on the crystal's structure and ground state.", "The spins lie 7.4 Å or more apart and hardly couple, so they would be paramagnetic at all but the lowest temperatures.", "The electrons with a U may settle in several states, and this is the lowest that a search found in this cell."]}, "run_times": {"this_property": ["r²SCAN+U single point with electric field gradients (36 atoms, 32 k-points, spin-polarised): 3.1 min on 16 vCPUs (Intel Xeon).", "r²SCAN+U single point (36 atoms, 32 k-points, spin-polarised): 2.6 min on 16 vCPUs (Intel Xeon).", "Together these used 91 vCPU-minutes."]}}